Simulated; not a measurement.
{"material": "A free film of polar orthorhombic (Pca2₁) ZrO2 with (010) faces, 6 layers of cations thick, at its crystal's own lattice, with 3 × (H2O taken up) on each face of the cell", "series": ["A free film of polar orthorhombic (Pca2₁) ZrO2 with (010) faces, 6 layers of cations thick, at its crystal's own lattice, with both faces ended alike. What changes is the ending.", "A free film of a compound in the phase polar orthorhombic (Pca2₁) with (010) faces, 6 layers of cations thick, at its crystal's own lattice, with 3 × (H2O taken up) on each face of the cell. What changes is the compound.", "A free film of ZrO2 with faces that come from the fluorite cube's {100}, 6 layers of cations thick, at its crystal's own lattice, with 3 × (H2O taken up) on each face of the cell. What changes is the phase and its face.", "A free film of polar orthorhombic (Pca2₁) ZrO2 with (010) faces, 6 layers of cations thick, at its crystal's own lattice, with n × (H2O taken up) on each face of the cell. What changes is the number n."], "method": "Plane-wave PAW DFT in VASP 6.6.1, with static nuclei and a 600 eV cutoff, on a neutral periodic film of Zr12O30H12 with 14 Å of vacuum and a dipole correction. It was cut from the crystal's r²SCAN+rVV10 structure (indexed on a cell of 5.273, 5.062 and 5.085 Å at 90.0°, 90.0° and 90.0°), with a face of 5.085 × 5.273 Å at 90.0°. Energies are on a 2×2 k-mesh that is shifted off Γ. Levels are on a 2×2 one with Γ, which can miss a band's edge, and so are HSE06's energies, as differences from r²SCAN+rVV10's. One-shot HSE06 is HSE06's energy and levels on r²SCAN+rVV10's orbitals, without self-consistency. There is no vibrational energy, substrate or electrode. The learned potential PET-MAD, with an electrostatic term of ours, relaxed 633 arrangements of a face on 1 cut of the crystal, with the inside held, and then 48 whole films. It also relaxed 5 starts made from the forms that like films take at another thickness or strain, in a smaller cell or in a like compound. With steps from PET-MAD, r²SCAN+rVV10 relaxed 6 structures, and this is the lowest that keeps the phase. The others ended +0.04, +0.07, +0.27, +0.29 and +0.31 eV from it. No larger cell was searched, and no other phase unless this film or a like one fell into it. Every atom was free, with no symmetry. The other functionals' values are single points on that structure and on its crystal's. By our own marks, a film keeps its phase if at most a twentieth of its middle layers' bonds break, as few are new, and as vectors they lie within 0.35 Å of the crystal's on average. A bond that moves by over 1.2 Å counts as broken.", "known_errors": ["r²SCAN+rVV10's adsorption energies of water, with no vibrations, against 10 heats measured on oxides' powders: 39% off on average (our mark is 25%), and 10 are too large in size; the changes between them are 59% off (mark 50%), and 26 of 33 go the right way. This missed our marks.", "r²SCAN+rVV10's adsorption energies of water and ammonia, with no vibrations, against 6 from thermal desorption off single faces of TiO2 and MgO: 24% off on average (our mark is 25%), and 5 are too large in size; the changes between them are 40% off (mark 50%), and 6 of 6 go the right way. This met our marks.", "r²SCAN+rVV10's surface energies with water, against 7 measured on powders: 62% off on average (our mark is 25%), and 0 are too large in size; the changes between them are 92% off (mark 50%), and 13 of 17 go the right way. This missed our marks.", "The crystals' ionisation energies in HSE06, one-shot or self-consistent, against 9 from photoemission on oxides and GaN: 7% off on average (our mark is 10%), and 3 are too large in size; the changes between them are 71% off (mark 50%), and 24 of 27 go the right way. This missed our marks.", "A search with twice the effort, from another seed, found a lower form, by over 0.02 J/m², in 3 of 34 films with an ending or moved ions that keep their phase. The largest gain was 0.09 J/m², or 8% of their mean surface energy.", "The records give the forms so found, but a film with no such start may have missed as much.", "With hydrogen on the faces, the levels depend on which of several nearly tied arrangements is lowest. In 33 of our first 94 watered films with several forms, those within 0.1 eV of each other differed by over 0.5 eV in the vacuum's step, and by up to 1.9 eV, or 30% of an ionisation energy.", "In PBEsol, Quantum ESPRESSO's energies for each area differ from VASP's by 1.1% on average, in 82 of our bare films.", "On average over the 319 of our bare ZrO2 films that had both, one-shot HSE06 differs from self-consistent HSE06 by 0.2% in the energy for each area, +0.05 eV (+0.6%) in the ionisation energy and +0.12 eV (+2.4%) in the gap."], "doubts": ["Some of these results are doubtful; see the notes after them."], "thickness_at_the_crystal's_density_nm": 1.52, "r²SCAN+rVV10_phase": "Of the 40 bonds that its middle has as cut, it has broken 0, and it has made 0 new. As vectors they lie 0.04 Å from the crystal's. The coordination there is 6.8. So it keeps its phase.", "energies": {"about": "The film's energy over that of its crystal and the gases, for the area of its two faces, so it's their mean. The cell takes up 6 H2O, as free molecules at 0 K.", "surface_energy_J_per_m2": {"r²SCAN+rVV10": -0.54, "r²SCAN": -0.509, "PBEsol": -0.564, "LDA": -1.021, "one-shot HSE06": -0.322, "HSE06": -0.331}, "the_compound's_usual_phase": "monoclinic (P2₁/c)", "the_film's_energy_over_that_phase's_crystal_and_the_gases_meV_per_cation": {"r²SCAN+rVV10": -115.8, "r²SCAN": -92.0, "PBEsol": -105.1, "LDA": -244.7, "one-shot HSE06": -27.6, "HSE06": -29.7}, "its_own_crystal's_part_of_that_meV_per_cation": {"r²SCAN+rVV10": 34.8, "r²SCAN": 50.0, "PBEsol": 52.3, "LDA": 40.1, "one-shot HSE06": 62.4, "HSE06": 62.7}, "coverage": "11.19 × (H2O taken up) per nm²", "energy_of_the_change_from_the_bare_film_eV": {"for": "each (H2O taken up)", "r²SCAN+rVV10": -1.469, "r²SCAN": -1.323, "PBEsol": -1.268, "LDA": -1.646, "one-shot HSE06": -1.155, "HSE06": -1.158, "methods_agree_on_the_sign": "yes"}}, "r²SCAN+rVV10_stress": {"about": "The film's stress beyond its crystal's, as the mean of its two faces. It's positive where a face would shrink, and x is along the cell's first axis.", "surface_stress_N_per_m": {"xx": -1.08, "yy": -0.7, "xy": 0.3}}, "r²SCAN+rVV10_polarisation": {"cations'_mean_shift_against_the_anions_along_x_y_and_the_normal_A": {"in_the_crystal": [-0.289, 0.0, 0.0], "in_the_film's_middle": [-0.306, -0.001, 0.0]}, "about_that_shift": "The film's is the crystal's, plus the mean change in each middle cation's offset from the centre of the 8 anions that are its nearest in the unstrained crystal.", "that_shift_in_the_middle_along_the_crystal's_as_percent_of_it": 106}, "levels_eV": {"the_top's_vacuum_over_the_bottom's": {"r²SCAN+rVV10": 0.01, "r²SCAN": 0.01, "PBEsol": 0.01, "LDA": 0.01, "HSE06": 0.01}, "about_the_edges": "Against the vacuum beside each face. The film's own edges are its last filled and first empty levels, wherever in the film they lie. The crystal's edges are those of the bulk, placed by the mean potential at the middle layers' cations, so they leave out surface states and confinement.", "the_film's_own_edges": {"r²SCAN+rVV10": {"top": {"ionisation_energy": 6.42, "electron_affinity": 1.94}, "bottom": {"ionisation_energy": 6.41, "electron_affinity": 1.93}, "gap": 4.48}, "one-shot HSE06": {"top": {"ionisation_energy": 7.17, "electron_affinity": 1.47}, "bottom": {"ionisation_energy": 7.16, "electron_affinity": 1.46}, "gap": 5.7}, "HSE06": {"top": {"ionisation_energy": 7.22, "electron_affinity": 1.61}, "bottom": {"ionisation_energy": 7.21, "electron_affinity": 1.6}, "gap": 5.62}}, "the_crystal's_edges": {"r²SCAN+rVV10": {"top": {"ionisation_energy": 6.36, "electron_affinity": 1.98}, "bottom": {"ionisation_energy": 6.35, "electron_affinity": 1.97}, "gap": 4.38}, "one-shot HSE06": {"top": {"ionisation_energy": 7.11, "electron_affinity": 1.5}, "bottom": {"ionisation_energy": 7.1, "electron_affinity": 1.49}, "gap": 5.61}, "HSE06": {"top": {"ionisation_energy": 7.17, "electron_affinity": 1.67}, "bottom": {"ionisation_energy": 7.17, "electron_affinity": 1.66}, "gap": 5.51}}, "change_in_the_crystal's_ionisation_energy_from_the_bare_film_as_the_faces'_mean": {"r²SCAN+rVV10": -1.29, "one-shot HSE06": -1.29, "HSE06": -1.24, "methods_agree_on_the_sign": "yes"}}, "r²SCAN+rVV10_structure": {"about": "Coordinations are Hoppe's effective ones, with their weighted bond lengths. An anion's charge is Bader's, with its hydrogens'. A face's anions are those down to 1.2 Å under its outer layer of cations.", "space_group_within_0.05_A": "Pc", "its_cut_leaves_two_like_faces": true, "the_crystal": {"coordination": 6.8, "bond_A": 2.148, "bader_charge_e": 2.68, "anions": ["4 O on 3 cations at 2.12 Å, -1.33 e", "4 O on 4 cations at 2.19 Å, -1.35 e"]}, "layers_of_cations_from_the_top": {"coordination": [6.8, 6.8, 6.8, 6.8, 6.8, 6.8], "bond_A": [2.145, 2.149, 2.15, 2.15, 2.149, 2.144], "bader_charge_e": [2.69, 2.68, 2.68, 2.68, 2.68, 2.69]}, "spacings_between_them_A": [2.316, 2.705, 2.348, 2.705, 2.315], "their_changes_from_the_crystal's_percent": [-1.8, 0.1, -0.5, 0.1, -1.8], "each_face's_anions_and_any_foreign_ones_inside": {"top": ["2 O on 4 cations at 2.18 Å, -1.35 e", "2 OH on 1 cation at 2.03 Å, -0.66 e", "2 OH on 2 cations at 2.17 Å, -0.69 e", "1 OH2 on 0 cations, -0.00 e"], "bottom": ["2 O on 4 cations at 2.18 Å, -1.35 e", "2 OH on 1 cation at 2.03 Å, -0.66 e", "2 OH on 2 cations at 2.17 Å, -0.69 e", "1 OH2 on 0 cations, -0.00 e"]}, "cell_A": [[5.085, 0.0, 0.0], [0.0, 5.273, 0.0], [0.0, 0.0, 34.2]], "fractional_positions": {"H": "0.7127 0.4945 0.7951; 0.4807 0.5189 0.7658; 0.7678 0.9755 0.7568; 0.1056 0.2910 0.7434; 0.7925 0.5829 0.7319; 0.2932 0.9663 0.7301; 0.2927 0.4661 0.2701; 0.7919 0.0826 0.2682; 0.1048 0.7907 0.2568; 0.7665 0.4757 0.2434; 0.4791 0.0190 0.2344; 0.7101 0.9958 0.2049", "O": "0.6278 0.6146 0.7782; 0.8261 0.0872 0.7361; 0.2679 0.3771 0.7354; 0.3504 0.8787 0.7069; 0.8325 0.6073 0.7042; 0.9920 0.2345 0.6541; 0.4899 0.2660 0.6540; 0.4890 0.7462 0.6411; 0.9895 0.7566 0.6409; 0.1138 0.3732 0.5853; 0.6146 0.1291 0.5853; 0.6146 0.6292 0.5628; 0.1152 0.8729 0.5626; 0.4951 0.2658 0.5061; 0.9950 0.2354 0.5061; 0.9950 0.7354 0.4941; 0.4952 0.7658 0.4941; 0.1151 0.3728 0.4376; 0.6145 0.1291 0.4374; 0.6144 0.6289 0.4149; 0.1137 0.8731 0.4149; 0.9891 0.2563 0.3593; 0.4887 0.2460 0.3591; 0.4895 0.7658 0.3462; 0.9916 0.7342 0.3461; 0.8320 0.1071 0.2960; 0.3497 0.3785 0.2933; 0.2672 0.8766 0.2649; 0.8252 0.5871 0.2641; 0.6257 0.1152 0.2220", "Zr": "0.2303 0.5306 0.6814; 0.7336 0.9726 0.6811; 0.7412 0.4701 0.6137; 0.2428 0.0318 0.6134; 0.2445 0.5322 0.5344; 0.7446 0.9691 0.5344; 0.7445 0.4690 0.4658; 0.2444 0.0321 0.4658; 0.2425 0.5315 0.3868; 0.7409 0.9699 0.3866; 0.7332 0.4723 0.3191; 0.2298 0.0303 0.3188"}}, "notes_on_the_results": {"doubts": ["The bare film that its change counts from is only metastable, 0.37 J/m² over one that has left the phase, in r²SCAN+rVV10.", "Some of its molecules are on no cation, and can turn at little cost, so its levels and the vacuum's step are those of just one of many nearly tied arrangements."]}, "run_times": ["a crystal's r²SCAN+rVV10 relaxation in VASP, with steps from PET-MAD, 2 runs (12 atoms): 274 to 1,361 s each on 16 vCPUs (AMD EPYC).", "a search of the faces with the learned potential PET-MAD, 5 runs (36 to 54 atoms): 195 to 511 s each on 16 vCPUs (AMD EPYC, Intel Xeon).", "a film's r²SCAN+rVV10 relaxation in VASP, with steps from PET-MAD, 11 runs (36 to 54 atoms): 322 to 1,708 s each on 16 vCPUs (AMD EPYC).", "relaxations with the learned potential PET-MAD, 10 runs (36 to 54 atoms): 21 to 85 s each on 8 vCPUs (AMD EPYC, Intel Xeon).", "a film's single points in VASP, in r²SCAN+rVV10, r²SCAN, PBEsol and the LDA, with Bader's charges by critic2, 2 runs (36 to 54 atoms): 562 to 790 s each on 16 vCPUs (AMD EPYC).", "a film's one-shot HSE06 single point in VASP, after one in r²SCAN+rVV10, 2 runs (36 to 54 atoms): 342 to 613 s each on 16 vCPUs (Intel Xeon).", "a film's HSE06 single point in VASP, after one in r²SCAN+rVV10, 2 runs (36 to 54 atoms): 1,712 to 2,844 s each on 32 vCPUs (AMD EPYC).", "a crystal's single points in VASP, in r²SCAN+rVV10, r²SCAN, PBEsol and the LDA, with Bader's charges by critic2 (12 atoms): 230 s on 8 vCPUs (AMD EPYC).", "a crystal's one-shot HSE06 single point in VASP, after one in r²SCAN+rVV10, 3 runs (12 atoms): 86 to 197 s each on 8 vCPUs (AMD EPYC).", "a crystal's HSE06 single point in VASP, after one in r²SCAN+rVV10 (12 atoms): 710 s on 16 vCPUs (Intel Xeon).", "a crystal's single points in VASP, in r²SCAN+rVV10, r²SCAN, PBEsol and the LDA, with Bader's charges by critic2, 2 runs (12 atoms): 179 to 240 s each on 16 vCPUs (AMD EPYC).", "a crystal's HSE06 single point in VASP, after one in r²SCAN+rVV10, 2 runs (12 atoms): 1,148 to 1,197 s each on 32 vCPUs (AMD EPYC).", "a molecule's r²SCAN+rVV10 relaxation in VASP, and its single points in the other functionals (3 atoms): 457 s on 16 vCPUs (AMD EPYC)."]}